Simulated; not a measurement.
{"formula": "AlSb", "space_group": "F-43m", "property": "the electronic permittivity and Born charges in a chosen functional, on the same structure", "method": {"name": "the electrons' response, starting from the crystal as relaxed in r²SCAN+rVV10", "program": "our DFT code", "settings": {"functional": "hse06"}, "run_in": "HSE06", "as_run": ["Our DFT code calculated the response to a field by perturbation theory in HSE06, on the structure from r²SCAN+rVV10."], "by_quantity": ["birefringence: HSE06, on the structure from r²SCAN+rVV10, of the electrons alone, at long wavelengths; in size", "electronic permittivity: HSE06, on the structure from r²SCAN+rVV10", "refractive index: HSE06, on the structure from r²SCAN+rVV10, of the electrons alone, at long wavelengths"], "in_general": "Perturbation theory in the chosen functional, with no U, gives the electrons' response to a uniform field, with local fields and exchange and correlation. The structure and magnetic order stay the ground state's, so a difference between functionals is the electrons' alone. Against about 20 crystals' measurements, the mean permittivity in PBEsol was typically 10% high, in r²SCAN 4% high and in HSE06 2% off, more at narrow gaps. Our DFT code, or in a repeat VASP, gives the permittivity and the Born charges, and our own scripts impose the crystal's symmetry and the charges' sum rule, and take square roots for the indices."}, "notes": ["Our DFT code calculated the response to a field by perturbation theory in HSE06, on the structure from r²SCAN+rVV10."], "values": {"electronic_permittivity_in_HSE06": 9.95, "refractive_index_in_HSE06": 3.154, "birefringence_in_HSE06": 0}, "structure": {"cell": {"a": 6.159}, "sites": [["Al", "4a", 0, 0, 0], ["Sb", "4c", 0.25, 0.25, 0.25]], "relaxed_in": "r²SCAN+rVV10", "starting_structure": "a measured one from the Crystallography Open Database"}, "notes_on_the_results": {"notes": ["Electronic permittivity ε∞, with the ions held: 9.95. Well below the gap and above the vibrations, the mean gives a refractive index of 3.154.", "Born charges in e, as means over directions: Al +1.85, Sb −1.85."]}, "run_times": {"this_calculation": ["Our DFT code, HSE06 single point (2 atoms, 4×4×4 k-mesh): 3 s on 16 vCPUs (Intel Xeon).", "Our DFT code, HSE06 DFPT permittivity and Born charges with their ground state (2 atoms, 4×4×4 k-mesh, 6×6×6 k-mesh for the field's response in a reduced basis, 3×3×3 k-mesh for the exact exchange in that response): 60 s on 16 vCPUs (Intel Xeon).", "Together these used 17 vCPU-minutes."]}}